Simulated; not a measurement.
{"formula": "Mn2As3", "space_group": "C2/m", "property": "magnetic moments under pressure", "method": {"name": "r²SCAN, from cells of slightly less and more volume with the shape and atoms relaxed, at 0 K", "program": "dft", "known_error": "In our tests of r²SCAN on three strongly magnetic metals, the net moment's fall with pressure was within 12% of the measured one in two of them, but three times too small in YFe₂, and in 29 crystals whose d ln m/d ln V was 1 or more, another meta-GGA found no magnetic order in half, and typically differed by a factor of two in the rest."}, "notes": ["r²SCAN can give V, Cr or Mn moments that are too large, or that the real metal lacks, and may then make it far too soft. In one test, on ten metals in which a third or more of the atoms were of those elements and had at least 1 μB, three bulk moduli were 24 to 43% below the measured ones, and the rest within 18%.", "The remaining notes are on the crystal's structure and ground state.", "r²SCAN can give a metal moments that are too large, or that the real one lacks, and can choose the wrong order.", "r²SCAN's large moments on Mn made several metals' volumes over 5% too large in our tests."], "structure": {"cell": {"a": 12.82, "b": 3.65, "c": 9.584, "beta": 124.74}, "sites": [["Mn", "4i", 0.1201, 0, 0.3422], ["Mn", "4i", 0.2467, 0, 0.1541], ["As", "4i", 0.1197, 0, 0.8372], ["As", "4i", 0.3571, 0, 0.4669], ["As", "4i", 0.3978, 0, 0.8617]], "relaxed_in": "r²SCAN", "starting_structure": "a guess, made by putting other elements into another crystal's structure, and relaxing or resizing it with learned potentials"}, "values": {"log_moment_slope_with_log_volume": 0.81, "hydrostatic_bulk_modulus_GPa": 59.9}, "ground_state": {"method": "r²SCAN", "program": "dft", "energy_above_hull_meV_per_atom": 65, "magnetic_order": "ferromagnetic"}, "notes_on_the_results": {"notes": ["With 2% less and more volume (steps of 0.02 in ln V), and the shape and atoms relaxed, in the same magnetic order, the pressure changes by +1.22 and −1.18 GPa, which is a bulk modulus of 59.9 GPa. Each 1% of volume changes a by 0.45%, b by 0.30% and c by 0.32%, and the angles too.", "The integral of the spin density's size, which is 1.61 μB per atom, changes by −1.63% when squeezed and by +1.60% when stretched, so d ln m/d ln V is 0.81. The net moment changes by −0.042 and +0.028 μB per formula unit."]}, "run_times": {"this_property": ["r²SCAN relaxation in a fixed cell, 9 runs (10 atoms, 525 k-points, spin-polarised): from 29 s (2 steps) to 3.0 min (4 steps) on 16 vCPUs, summing to 8.2 min."]}}